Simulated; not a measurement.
{"subject": "Diffusion of one Ta adatom on W(110), with half a layer of O in threefold hollows (2×1)", "series": ["Adatoms on W(110), with half a layer of O in threefold hollows (2×1), in which the adatom changes"], "substrate": "The cell has W₆₄O₈ and one adatom, in 10.95 × 10.95 Å at 109°, and is 23.4 Å high. The slab was cut from the bulk crystal, with 4 atomic layers. The lowest 2 are held at the bulk's places. Its lattice constants are r²SCAN+rVV10's. The clean slab was relaxed in each semilocal method, also from one random shake, which found nothing lower by over 0.02 eV.", "method": {"r²SCAN+rVV10": "Plane-wave PAW in the DFT code, with a cutoff of 570 eV (the middle of a smooth one), 3 × 3 k-points centred on Γ, Gaussian smearing of 0.15 eV extrapolated to zero, and a dipole correction. Spin is collinear, with a free moment. Each site and saddle is converged to 0.03 eV/Å on DFT's own forces, and each saddle's DFT curvature along its path is negative or nearly zero, unless a doubt says otherwise. Forces had an SCF tolerance of 1e-6 eV an atom, which is looser than the default. Each energy had the default, and the program's search for lower electronic states.", "rev-vdW-DF2": "Converged in the same way in the same cell, with a cutoff of 510 eV. Its points began at r²SCAN+rVV10's, and it had no search of its own for other sites or paths.", "RPBE": "Converged in the same way in the same cell, with a cutoff of 510 eV. r²SCAN+rVV10's points didn't give its barriers, so it had a search of its own, from those paths.", "search": "The learned potential PET-MAD-S v1.6.0, corrected to this case's 93 r²SCAN+rVV10 points, proposed the structures. From 17 unlike places it found 3 sites and traced 8 paths between sites. Exchange with the surface's atoms isn't covered. Every energy here is DFT's, but which sites a saddle joins, and the stability of each point in other directions, rest on that corrected potential.", "left_out": "The energies have no zero-point or thermal part, and no spin–orbit coupling. The cell is neutral, and the surface has no defects but those named."}, "known_errors": ["Against 87 measured barriers on flat faces, mostly of metals, r²SCAN+rVV10's median error is 26% (0.08 eV), more often too high than too low, which misses our mark of 20%. Between cases that share an adatom or a substrate and differ by over 0.1 eV, it has the right order in 169 of 186 pairs, with a mean error of 47% of the mean difference. The measurements have errors too, and those of different laboratories sometimes differ severalfold. Only 9 of them aren't on metals (Ge(001), Si(001), TiO2(110), graphene), and there the median error is 31% (0.09 eV), or 26% in PBEsol.", "Against 26 measured adsorption energies of metal atoms, nearly all on metals, r²SCAN+rVV10's median error is 26% (0.53 eV; always guessing the measured median gives 15%), and it binds too strongly in 21. That misses our mark of 10%.", "A harder search from other starts, begun on another potential, was made for 19 random cases of this sort (4 slower ones, on the less symmetric faces above all, had not ended, and may do worse). It changed 1 of 18 barriers by over 0.03 eV (+0.12 eV), and 3 more had a value in only one of the searches. Rearranged structures are only met by chance, and it met one over 0.1 eV below the usual search's lowest in 4 of those cases. In one its lowest site was 0.1 eV (3%) lower.", "Thicker or wider slabs of this sort weren't tried with an adatom."], "meanings": "An adsorption energy is from the clean slab and the free atom, and is negative where the atom binds. A barrier for hopping is the highest saddle on the lowest route that was found from the adatom's lowest site to a copy of it, less that site's energy. A structure counts as rearranged, and not as a site, if an atom of the slab has left its place, or if the adatom lies over 2 Å below where it would touch the slab from above (by covalent radii).", "doubts": ["Some of these results are doubtful; see the notes after them."], "energies_eV": {"adsorption energy": {"r²SCAN+rVV10": -6.777, "rev-vdW-DF2": -6.822, "RPBE": -6.053}, "adsorption energy in the rearranged structure": {"r²SCAN+rVV10": -7.061}}, "not_found": ["The barrier for hopping in the easiest direction isn't given, as the searches disagree on the route. r²SCAN+rVV10's has its top at 1.55 eV, and at 1.53 in RPBE, whose own search found another at 1.17. Which of them is right wasn't settled.", "Nor is the barrier for hopping in any other direction."], "agreement_between_methods": ["The adsorption energy spans 0.769 eV among these 3 methods, or 12% of their mean size.", "They agree on the sign of each energy that more than one of them gives."], "sites_and_saddles_in_r²SCAN+rVV10": {"lowest site": {"nearest_neighbours_A": "1 O at 1.93, 1 O at 1.94, 1 W at 2.55, 1 W at 2.60, 1 W at 2.97", "height_over_the_clean_slab's_outermost_atom_A": 0.8, "most_displaced_atom_of_the_slab": "O, by 1.20 Å, with its neighbours 1 Ta at 1.94, 1 W at 2.12, 1 W at 2.19 Å", "adatom's_Bader_charge_e": 1.29, "adatom's_Hirshfeld_moment_muB": 0.0, "change_in_the_work_function_eV": -0.6, "atoms_around_the_adatom_A": "Ta 0.00 0.00 0.00; O 0.49 -1.85 -0.25; O 0.91 1.69 -0.29; W 1.40 0.52 -2.07; W -1.55 0.36 -2.05; W -0.65 -2.14 -1.95; W 2.13 -2.20 -1.80; W 0.41 2.96 -1.92; O -0.99 3.89 -0.78"}, "saddle of the hop in the easiest direction, whose barrier isn't given": {"energy_over_the_lowest_site_eV": 1.554, "nearest_neighbours_A": "1 O at 2.11, 1 O at 2.32, 1 W at 2.40, 1 W at 2.69", "height_over_the_clean_slab's_outermost_atom_A": 0.76, "most_displaced_atom_of_the_slab": "O, by 0.40 Å", "adatom's_Bader_charge_e": 1.01, "adatom's_Hirshfeld_moment_muB": 0.0, "change_in_the_work_function_eV": -0.78, "adatom's_rough_share_of_the_motion_along_the_path": 0.32, "atoms_around_the_adatom_A": "Ta 0.00 0.00 0.00; O -2.00 0.27 -0.62; O -0.90 -2.05 -0.58; W -0.82 -0.64 -2.17; W 1.94 -0.45 -1.82; W 1.02 2.04 -1.86; W -1.57 1.98 -1.84; O 3.49 0.33 -0.71; W 0.26 -3.15 -1.86; O 2.52 2.92 -0.71; W -3.52 -0.48 -1.97"}, "saddle of the hop in another direction, whose barrier isn't given": {"energy_over_the_lowest_site_eV": 1.645, "nearest_neighbours_A": "1 O at 1.89, 1 O at 1.93, 1 W at 2.50, 1 W at 2.67", "height_over_the_clean_slab's_outermost_atom_A": 0.94, "most_displaced_atom_of_the_slab": "O, by 1.15 Å, with its neighbours 1 Ta at 1.89, 1 W at 2.15 Å", "adatom's_Bader_charge_e": 1.45, "adatom's_Hirshfeld_moment_muB": 0.12, "cell's_moment_muB": 0.15, "change_in_the_work_function_eV": -0.84, "adatom's_rough_share_of_the_motion_along_the_path": 0.35, "atoms_around_the_adatom_A": "Ta 0.00 0.00 0.00; O -0.60 -1.77 -0.31; O -1.72 0.75 -0.45; W -1.13 -0.52 -2.17; W 1.67 -0.27 -2.06; W 0.78 2.25 -2.12; O 3.22 0.45 -0.88; W -1.85 2.12 -2.05; W -0.05 -2.98 -2.00; O 2.25 3.03 -0.89"}, "other site 1": {"energy_over_the_lowest_site_eV": 0.747, "nearest_neighbours_A": "1 O at 2.09, 1 W at 2.53, 1 W at 2.56, 1 W at 2.73, 1 W at 2.95", "height_over_the_clean_slab's_outermost_atom_A": 0.76, "most_displaced_atom_of_the_slab": "O, by 0.24 Å", "adatom's_Bader_charge_e": 0.73, "adatom's_Hirshfeld_moment_muB": 0.0, "change_in_the_work_function_eV": -0.87, "atoms_around_the_adatom_A": "Ta 0.00 0.00 0.00; O -1.95 -0.51 -0.56; W -0.68 -1.45 -1.96; W 1.09 1.31 -1.90; W -1.58 1.20 -1.87; W 1.97 -1.24 -1.82; O -1.16 -3.13 -0.77; O 2.60 2.15 -0.73; O 3.51 -0.44 -0.71; O -2.97 2.15 -0.74; W -3.46 -1.23 -1.94; W 0.25 -0.06 -4.16"}, "rearranged structure": {"energy_over_the_lowest_site_eV": -0.284, "nearest_neighbours_A": "1 O at 1.83, 1 O at 2.09, 1 W at 2.59, 1 W at 2.66, 1 W at 2.88, 1 W at 3.04", "height_over_the_clean_slab's_outermost_atom_A": 0.83, "most_displaced_atom_of_the_slab": "O, by 1.63 Å, with its neighbours 1 Ta at 1.83, 1 W at 2.05 Å", "adatom's_Bader_charge_e": 1.27, "adatom's_Hirshfeld_moment_muB": 0.0, "change_in_the_work_function_eV": -0.5, "atoms_around_the_adatom_A": "Ta 0.00 0.00 0.00; O 1.52 -0.99 0.26; O -0.44 1.94 -0.64; W 0.94 1.17 -2.11; W -1.03 -1.36 -2.04; W 1.80 -1.44 -1.72; W -1.91 1.20 -2.03; O 1.30 -3.28 -0.78; W -0.02 3.68 -1.97"}}, "in_the_other_searches": {"RPBE": {"lowest site": {"nearest_neighbours_A": "1 O at 1.93, 1 O at 1.96, 1 W at 2.59, 1 W at 2.62, 1 W at 2.99", "size_of_the_adatom's_moment_muB": 0.0}, "saddle of the easiest hop": {"nearest_neighbours_A": "1 O at 1.88, 1 W at 2.43", "size_of_the_adatom's_moment_muB": 0.62}}}, "clean_surface": {"work_function_eV": {"r²SCAN+rVV10": 5.13, "rev-vdW-DF2": 5.33, "RPBE": 5.0}, "top_layer's_d_band_centre_from_the_Fermi_level_eV": {"r²SCAN+rVV10": {"W": -0.15}}}, "free_atom": {"moment_muB": {"r²SCAN+rVV10": 3.0, "rev-vdW-DF2": 3.0, "RPBE": 3.0}}, "notes_on_the_results": {"doubts": ["The search met a structure in which the atom has gone beneath the surface, or displaced or reacted with its atoms, and which is 0.28 eV lower in r²SCAN+rVV10 and 0.35 eV lower in RPBE. So any barriers are those of a metastable adatom, and the barrier to that structure, which wasn't calculated, may be lower.", "In r²SCAN+rVV10 and RPBE a path between sites that is lower than the hop leads down into a rearranged structure, on the corrected potential. It wasn't counted as a hop, so the atom may well sink or react before it hops, and no rates are given."]}, "run_times": ["r²SCAN+rVV10 relaxation of a clean slab (72 atoms): 1,171 s on 16 vCPUs (AMD EPYC).", "search for sites and paths on the learned potential PET-MAD-S v1.6.0 (73 atoms): 598 s on 8 vCPUs (Intel Xeon).", "r²SCAN+rVV10 single points that steer the search in the DFT code, 20 runs (73 atoms): 18 to 31 s each on one H100.", "search for sites and paths on the learned potential PET-MAD-S v1.6.0, corrected to the DFT points so far, 8 runs (73 atoms): 177 to 3,001 s each on 8 vCPUs (AMD EPYC, Intel Xeon).", "r²SCAN+rVV10 points that settle a minimum, and its search for lower states, in the DFT code, 3 runs (73 atoms): 60 to 119 s each on one H100.", "r²SCAN+rVV10 points that settle a saddle, and its search for lower states, in the DFT code, 9 runs (73 atoms): 67 to 139 s each on one H100.", "search for sites and paths on the learned potential PET-MAD-S v1.6.0, corrected to the DFT points so far (73 atoms): 375 s on 16 vCPUs (Intel Xeon).", "r²SCAN+rVV10 single point of a clean slab, with the search for lower states, in the DFT code (72 atoms): 992 s on 16 vCPUs (AMD EPYC).", "r²SCAN+rVV10 states of a free atom in the DFT code (1 atoms): 64 s on 8 vCPUs (AMD EPYC).", "rev-vdW-DF2 relaxation of a clean slab, 2 runs (72 atoms): 103 to 569 s each on 16 vCPUs (AMD EPYC, Intel Xeon).", "rev-vdW-DF2 single point of a clean slab, with the search for lower states, in the DFT code (72 atoms): 304 s on 16 vCPUs (AMD EPYC).", "rev-vdW-DF2 states of a free atom in the DFT code (1 atoms): 44 s on 8 vCPUs (AMD EPYC).", "rev-vdW-DF2 points that settle a minimum, and its search for lower states, in the DFT code (73 atoms): 37 s on one H100.", "rev-vdW-DF2 points that settle a saddle, and its search for lower states, in the DFT code, 5 runs (73 atoms): 44 to 86 s each on one H100.", "RPBE relaxation of a clean slab, 2 runs (72 atoms): 90 to 520 s each on 16 vCPUs (AMD EPYC, Intel Xeon).", "RPBE single point of a clean slab, with the search for lower states, in the DFT code (72 atoms): 565 s on 16 vCPUs (AMD EPYC).", "RPBE states of a free atom in the DFT code (1 atoms): 22 s on 8 vCPUs (AMD EPYC).", "RPBE points that settle a minimum, and its search for lower states, in the DFT code, 2 runs (73 atoms): 40 to 49 s each on one H100.", "RPBE points that settle a saddle, and its search for lower states, in the DFT code, 9 runs (73 atoms): 48 to 105 s each on one H100.", "RPBE single points that steer the search in the DFT code, 6 runs (73 atoms): 18 to 30 s each on one H100."]}